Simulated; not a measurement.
{"formula": "U3O7S", "space_group": "Pm", "property": "effective masses", "method": {"name": "r²SCAN+U without spin–orbit coupling or phonons, as the bare bands' conductivity masses, averaged over each edge's carriers at 300 K", "program": "The DFT code and BoltzTraP2 26.3.1"}, "notes": ["A carrier's mass is the harmonic mean over directions.", "The distance to the next band is the least at one k-point, among the states within 0.1 eV of the edge.", "The moments are held in their order, which a real crystal may have lost at 300 K. Another order, even of nearly the same energy, can halve or double a heavy mass.", "Values are capped at 50 mₑ. A heavier mass is only rough, and the interpolation's noise can make it far too light.", "These masses can depend strongly on the U, and with the same U two codes differed by a quarter in one of our tests. Real carriers in such a crystal may hop as small polarons, which are left out.", "In reality an actinide's 5f bands are much changed by spin–orbit coupling and by correlation, which are left out, so the figures for any edge that is made of them are only a rough guide.", "The remaining notes are on the crystal's structure and ground state.", "The ground state's moments on uranium are the spins alone, without the orbital moments that spin–orbit coupling brings. The real moments on uranium, and their order, may be quite different, or they may vanish.", "In our tests on UO₂, CeO₂ and CeF₃, the gap in r²SCAN+U was about 1 to 3 eV too narrow (against the measured gaps in Chen and Kaltsoyannis, J. Phys. Chem. C 126, 11426, 2022; Lukens et al., Chemical Science, 2023; and Itoh et al., Journal of Luminescence, 2009).", "With spin–orbit coupling a gap in r²SCAN+U is usually too narrow, so it needn't be nearer the real one than the gap without.", "r²SCAN+U can choose the wrong magnetic order, or give one to a crystal that really has none.", "With a U, an order of the f orbitals can distort a crystal far more than it really does."], "caution": "Some of these results are doubtful; see the notes after them.", "values": {"electron_mass_mₑ": "over 50", "electron_masses_by_direction_mₑ": {"along c": 27, "along b": "over 50", "normal to the bc plane": "over 50"}, "electron_density_of_states_mass_mₑ": 24, "effective_density_of_conduction_states_at_300_K_per_cm3": 3e+21, "distance_to_the_next_conduction_band_of_its_spin_eV": 0.02, "hole_mass_mₑ": "over 50", "hole_masses_by_direction_mₑ": {"along c": 22, "along b": "over 50", "normal to the bc plane": "over 50"}, "hole_density_of_states_mass_mₑ": 22, "effective_density_of_valence_states_at_300_K_per_cm3": 2.6e+21, "distance_to_the_next_valence_band_of_its_spin_eV": 0.19}, "structure": {"cell": {"a": 6.841, "b": 4.13, "c": 7.098, "beta": 116.66}, "sites": [["U", "1a", 0, 0, 0], ["U", "1a", 0.2972, 0, 0.5912], ["U", "1a", 0.595, 0, 0.1939], ["O", "1a", 0.2354, 0, 0.8698], ["O", "1a", 0.3064, 0, 0.2751], ["O", "1a", 0.6215, 0, 0.923], ["O", "1a", 0.9451, 0, 0.3101], ["O", "1b", 0.2959, 0.5, 0.5898], ["O", "1b", 0.5816, 0.5, 0.188], ["O", "1b", 0.9947, 0.5, 0.0041], ["S", "1a", 0.7196, 0, 0.5897]], "relaxed_in": "r²SCAN+U (U = 1 eV on uranium)", "starting_structure": "a calculated one, made by putting other elements into a structure from the Materials Project or the Crystallography Open Database and relaxing it with the learned potential PET-OMat"}, "ground_state": {"method": "r²SCAN+U", "program": "dft", "energy_above_hull_meV_per_atom": 155, "magnetic_order": "antiferromagnetic"}, "notes_on_the_results": {"notes": ["Electrons: 27.3 mₑ along c, 75 along b and 160 normal to the bc plane, with a harmonic mean of 53. Their density-of-states mass, with all bands and valleys, is 24.1 mₑ. At the edge's own wavevector, the next band of its spin lies 0.05 eV higher. Among the states within 0.1 eV of the edge, that vertical distance falls to about 0.02 eV.", "Holes: 22.0 mₑ along c, 450 along b and 1200 normal to the bc plane, with a harmonic mean of 62. Their density-of-states mass, with all bands and valleys, is 22.1 mₑ. At the edge's own wavevector, the next band of its spin lies 0.28 eV lower. Among the states within 0.1 eV of the edge, that vertical distance falls to about 0.19 eV.", "The gap of these bands, 1.20 eV, is well under HSE06's, 2.24, so their edges may be other states than the real ones, or have other shapes.", "The magnetic cell is twice as large as the crystal's primitive cell. That folds the bands, so the next band can be the same one, brought from another wavevector.", "The remaining notes are on the crystal's structure and ground state.", "The crystal's relaxation began in space group Amm2 with 11 atoms in the primitive cell, and didn't keep that symmetry."], "on_the_method": {"known_error": "We have no test on magnets or on bands as narrow as its electrons' and holes', whose masses depend strongly on the functional and the U, and whose real carriers often hop as small polarons."}}, "run_times": {"this_property": ["r²SCAN+U single point with band energies, 6 runs (22 atoms, 120 k-points, spin-polarised): from 86 s (bands at 48 k-points) to 14 min (bands at 320 k-points) on 16 vCPUs, summing to 32 min.", "BoltzTraP2, band interpolation and Boltzmann transport (22 atoms, 26 bands, 401 irreducible k-points): 11 s on 4 vCPUs (Intel Xeon).", "Together these used 8.7 vCPU-hours."]}}